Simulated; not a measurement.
{"formula": "Ba5B4O10F2", "space_group": "C2/c", "property": "surface energy and band edges", "of": {"face": "(1 0 -1)", "termination": "Ba, with O at 0.28 Å beneath it as cut"}, "method": {"name": "r²SCAN on a slab, with HSE06 for the band edges that are marked so", "program": "dft", "known_error": "In our tests on ten faces, ionisation energies were on average 0.4 eV off in HSE06 and 0.8 in r²SCAN, and up to 1.1 and 1.7 too low (MgO), and seven faces' affinities 0.3 and 0.4 eV off on average, and up to 0.9 and 1.2; the surface energy is untested."}, "notes": ["The band edges are the crystal's own, and leave out the face's states in the gap.", "The cut breaks 21.3 Ba–O (2.68 to 3.31 Å) and 2.6 Ba–F (2.64 Å) bonds per nm², for the two new faces together.", "The slab is bare and stoichiometric. A learned potential (PET-OMat) chose its cut and starting positions, from which r²SCAN relaxed it, with its middle held. A reconstruction may have been missed.", "The remaining notes are on the crystal's structure and ground state.", "The gap in r²SCAN is typically 20 to 30% too narrow, by our tests."], "caution": "Some of these results are doubtful; see the notes after them.", "values": {"surface_energy_J_per_m2": 0.63, "ionisation_energy_eV": 4.85, "electron_affinity_eV": -0.44, "ionisation_energy_hse06_eV": 5.65, "electron_affinity_hse06_eV": -0.69, "filled_surface_states_above_valence_top_eV": 0.24, "tensile_surface_stress_averaged_over_directions_N_per_m": 0.0, "outer_atoms_move_out_from_slab_middle_A": {"Ba": -0.11}}, "structure": {"cell": {"a": 20.719, "b": 7.129, "c": 8.594, "beta": 95.05}, "sites": [["Ba", "4e", 0, 0.0537, 0.25], ["Ba", "8f", 0.0851, 0.3838, 0.607], ["Ba", "8f", 0.1998, 0.1127, 0.3065], ["B", "8f", 0.0943, 0.1828, 0.994], ["B", "8f", 0.1882, 0.3685, 0.9155], ["O", "8f", 0.0417, 0.2681, 0.9186], ["O", "8f", 0.0958, -0.0008, 0.54], ["O", "8f", 0.1503, 0.2983, 0.0346], ["O", "8f", 0.187, 0.2637, 0.7833], ["O", "8f", 0.2204, 0.469, 0.4414], ["F", "8f", 0.0805, 0.3235, 0.3033]], "relaxed_in": "r²SCAN", "starting_structure": "a measured one from the Crystallography Open Database", "slab": {"atoms": 210, "thickness_A": 20.4, "surface_cell": {"a": 7.13, "b": 21.72, "gamma": 90.0}}}, "ground_state": {"method": "r²SCAN", "program": "dft", "energy_above_hull_meV_per_atom": 0, "magnetic_order": "none"}, "notes_on_the_results": {"notes": ["Relaxing forms new Ba–F bonds of 2.53 Å in place of severed ones.", "It moves F atoms by up to 2.1 Å, so the values are of a face that has rearranged, and may no longer end as it was cut.", "The slab's lowest empty level lies 0.9 eV below the crystal's conduction band. It isn't counted as a state of the face, since it is bound by under 0.7 eV, if at all, and so probably spreads into the vacuum."]}, "run_times": {"this_property": ["The learned potential PET-OMat, first guess at the structure, which DFT may not use (42 atoms): 11 s on 4 vCPUs (Intel Xeon).", "The learned potential PET-OMat, screening and relaxations of candidate slabs, 5 runs: from 2.1 min (at most 128 atoms, 1 face) to 18 min (at most 128 atoms, 13 faces) on 16 vCPUs, summing to 34 min.", "r²SCAN relaxation in a fixed cell, 6 runs (cell with vacuum): from 38 s (84 atoms, 6 k-points, 11 steps) to 3.3 min (210 atoms, 3 k-points, 10 steps) on 16 vCPUs, summing to 8.2 min.", "r²SCAN single point, 10 runs: from 6 s (42 atoms, 3×3×3 k-mesh) to 52 s (210 atoms, 3 k-points, cell with vacuum) on 16 vCPUs, summing to 3.9 min.", "r²SCAN single point, 2 runs (42 atoms, 18 k-points): 31 to 58 s each on 4 vCPUs (Intel Xeon).", "r²SCAN single point with band energies, 3 runs (cell with vacuum): from 60 s (84 atoms, 9 k-points, bands at 20 k-points) to 3.3 min (210 atoms, 3 k-points, bands at 10 k-points) on 16 vCPUs (AMD EPYC), summing to 5.8 min.", "r²SCAN single point with band energies (42 atoms, 15 k-points, bands at 1 k-point): 43 s on 4 vCPUs (Intel Xeon).", "HSE06 single point with band energies (42 atoms, 15 k-points, bands at 1 k-point): 37 s on 16 vCPUs (AMD EPYC).", "HSE06 single point, 3 runs (cell with vacuum): from 29 s (42 atoms, 4 k-points) to 2.5 min (126 atoms, 2 k-points) on 16 vCPUs (AMD EPYC), summing to 4.5 min.", "Together these used 15 vCPU-hours.", "These runs were for 3 cuts of its faces together."]}}